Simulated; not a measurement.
{"formula": "TaMnAl", "space_group": "R-3m", "property": "altermagnetism and spin splitting", "method": {"name": "r²SCAN", "program": "dft", "known_error": "Its classing of a given order agreed with a second analysis for all 137 antiferromagnets in our tests, so it is as sure as the calculated order and structure."}, "notes": ["The values leave out spin–orbit coupling.", "The remaining notes are on the crystal's structure and ground state.", "r²SCAN can give a metal moments that are too large, or that the real one lacks, and can choose the wrong order."], "caution": "The crystal's structure or ground state is in some doubt; see the notes after the results.", "structure": {"cell": {"a": 5.007, "c": 36.911}, "sites": [["Ta", "6c", 0, 0, 0.2369], ["Ta", "6c", 0, 0, 0.3183], ["Ta", "6c", 0, 0, 0.4574], ["Mn", "18h", 0.1602, 0.8398, 0.612], ["Al", "3a", 0, 0, 0], ["Al", "6c", 0, 0, 0.1079], ["Al", "9d", 0.5, 0, 0.5]], "relaxed_in": "r²SCAN", "starting_structure": "a calculated one from the Alexandria database"}, "values": {"is_altermagnet": false, "largest_spin_moment_within_a_sphere_μB": 2.81, "best_other_order_less_best_altermagnet_meV_per_magnetic_atom": -19}, "ground_state": {"method": "r²SCAN", "program": "dft", "energy_above_hull_meV_per_atom": 66, "magnetic_order": "antiferromagnetic"}, "notes_on_the_results": {"notes": ["In the calculated order, spins are opposed in 2/3 of the Mn–Mn pairs at 2.41 Å and in 2/3 at 2.60 Å. The real crystal's pattern can be another.", "It isn't an altermagnet, since an inversion takes one spin's atoms to the other's, which makes the two spins' bands the same at every k-point. Of the orders that were searched, the best altermagnet lies 19 meV per Mn higher. That compares the best order of each sort on the structure and k-points of the search's rougher runs, and so leaves out what each gains by relaxing. The two oppose about the same shares of the near pairs of spins, so a list of orders by those shares may show them as one.", "The remaining notes are on the crystal's structure and ground state.", "The crystal lies 66 meV per atom above another structure of this formula, one from Alexandria in space group Imma.", "A non-collinear magnetic order, of which none was calculated, is likely to be lower.", "In its magnetic order, a distortion strains the crystal by up to 0.8% and shifts atoms by up to 0.04 Å, which is averaged out in the structure that is given."]}}